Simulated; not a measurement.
{"formula": "Ti3Fe2Ga3", "space_group": "P-62m", "property": "magnetic ground state among collinear orders", "method": {"name": "r²SCAN", "program": "dft", "known_error": "On metals of V to Ni other than oxides and halides in our tests, it told rightly whether a magnet has a net moment or is an antiferromagnet in 82 of 96, made strong magnets' net moments 14% too large on average, and gave moments to 13 of 22 that have no magnetic order. Its competing phases and elements may have used any of our builds. Put on one zero, their energies agreed within 0.13 meV per atom in nine of ten, but about one magnetic run in fifty ended in another state."}, "notes": ["The moments are spins alone, and a site's is that within a sphere whose radius is about 0.4 of its atom's shortest bond.", "Moments that are too large can reverse the polarisation's sign, as they do in iron.", "r²SCAN puts the magnetic metals Cr, Fe and Co too low in energy beside many of their compounds, so one that has been made can seem unstable, most of all where that element is among its competing phases.", "In our tests r²SCAN made most magnetic metals' net moments too large, a few by over half. A weak moment can be several times too large, and even a large one may not be real."], "caution": "Some of these results are doubtful; see the notes after them.", "values": {"magnetic_order": "ferrimagnetic", "kind_of_order_is_decided_in_this_method": true, "net_moment_μB_per_formula_unit": 1.75, "magnetisation_T": 0.17, "site_moments_μB": {"Ti": -0.5, "Fe": 1.85, "Ga": 0.03}, "spin_polarisation_at_fermi_level_percent": -9, "list_of_orders": [{"order": "parallel spins", "energy_meV_per_magnetic_atom": 0}, {"order": "spins opposed in all of the Fe–Ti pairs at 2.51 Å, none of the Fe–Fe pairs at 3.07 Å and 1/3 at 3.84 Å (0.6 μB on only 2/3 of the Ti)", "energy_meV_per_magnetic_atom": 10.3}, {"order": "spins opposed in all of the Fe–Ti pairs at 2.51 Å, none of the Fe–Fe pairs at 3.07 Å and 2/3 at 3.84 Å (0.6 μB on only 1/3 of the Ti)", "energy_meV_per_magnetic_atom": 51}]}, "structure": {"cell": {"a": 6.645, "c": 3.067}, "sites": [["Ti", "3f", 0.4202, 0, 0], ["Fe", "2d", "1/3", "2/3", 0.5], ["Ga", "3g", 0.7652, 0, 0.5]], "relaxed_in": "r²SCAN", "starting_structure": "a calculated one, made by putting other elements into a structure from the Materials Project or the Crystallography Open Database and relaxing it with the learned potential PET-OMat"}, "ground_state": {"method": "r²SCAN", "program": "dft", "energy_above_hull_meV_per_atom": 88}, "notes_on_the_results": {"notes": ["By their coarse meshes of k-points, the list's energies can be several meV off.", "The polarisation is averaged over about 0.1 eV, and is negative since it favours the minority spin.", "This is the lowest state found from 17 collinear starts. The list's distances and energies, per Fe, are from rougher runs with fewer k-points, on the structure relaxed from parallel spins. With the two compared states relaxed and with the full k-points, the best other state whose large spins aren't parallel lies 11.1 meV per Fe higher. The list leaves out further states, from +57 up."]}}